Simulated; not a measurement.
{"title": "On HfF₄(100), one Hf atom takes 1 Cl in exchange for the surface's halide", "sort": "ligand exchange", "process": "A model of a step in thermal atomic layer etching. Materials and reagents are varied systematically, so this pair needn't be a known or workable etch.", "surface": "HfF₄(100). The reacting atom is one of the top Hf atoms, chosen for its low coordination. It starts with 6 F as neighbours, of which 1 F is terminal.", "notation": "Each energy is that of its equation's right side less the left, so it's negative where energy is released. What isn't in square brackets is a gas.", "series": [{"series": "On fluorides and fluorinated surfaces, a metal atom takes 1 Cl in exchange for the surface's halide", "what_changes": "the surface", "here": "HfF₄(100)"}, {"series": "On surfaces of HfF₄, a metal atom takes 1 Cl in exchange for the surface's halide", "what_changes": "the face or the site", "here": "HfF₄(100)"}, {"series": "On HfF₄(100), one Hf atom takes 1 of an anionic ligand in exchange for the surface's halide", "what_changes": "the ligand", "here": "Cl"}, {"series": "On HfF₄(100), one Hf atom takes one Cl after another", "what_changes": "their number", "here": 1}], "method": {"slab": "The slab was cut from the crystal, at r²SCAN+rVV10's lattice, as a stoichiometric and nonpolar one whose ending the learned potential PET-MAD chose. Both its sides were relaxed in r²SCAN+rVV10 before its lowest atoms were held. For this record DFT relaxed all but the 54 held atoms of the slab's 160 (Hf₃₂F₁₂₈), in a periodic cell of 12.51 by 12.51 Å at 104° (1.52 nm²) that is 32.5 Å high.", "dft": "Plane-wave PAW DFT in our DFT code, with a cutoff of 570 eV (around which the plane waves fade out), the Γ point alone, Gaussian smearing of 0.02 eV and a dipole correction. Each gas is one molecule in a box, at the same cutoff. Structures were converged on r²SCAN+rVV10's own forces, to 0.03 eV/Å unless a doubt says otherwise, by our optimiser, in which a learned potential only chooses the next point. Each energy is then a single point with a search for lower electronic states, magnetic ones included. The values in HSE06-D3(BJ), rev-vdW-DF2, RPBE and ωB97M-V are such single points on r²SCAN+rVV10's structures, and not those methods' own minima or saddles. RPBE has no dispersion term, so can put a state that dispersion binds, as it does a large adsorbed molecule, far too high.", "search": "Each changed surface was searched with the potential PET-MAD-S 1.6, learned from r²SCAN without spin, with D3(BJ) added, in 144 to 480 relaxations from random starts, short hot dynamics, ligands placed anew and hops of anions. Only forms in which every ligand is whole and bonded to the reacting atom, and no other metal atom has moved by over 1.6 Å, were counted. Those counts include a deeper search, from new starts and with more moves of anions, for the surface without its Hf atom and 4 F. The vacancy was also searched without the limit on moves, which gained 0.1 eV at most. Molecules' shapes and spins were searched with the learned potential OrbMol-v2. DFT relaxed the lowest one or few of each, and its own lowest is given. A lower form may exist.", "crystal": "The bulk crystal is HfF₄ in the space group C2/c, relaxed in r²SCAN+rVV10, with a 3×3×4 mesh of k-points."}, "known_errors": ["This sort missed our check against the temperatures at which chlorosilanes and TiCl₄ begin to etch fluoride powders, which tests only an order. Over 17 cases, the energy of an atom's whole removal from one flat face in r²SCAN+rVV10 put 28 of 38 like pairs (74%) in the measured order, where the mark was 75% and chance gives 50%. Those cases rest on seven slabs, and no other ligand or sort of surface was tested.", "A search with twice the effort and another seed led DFT to a form of one of the changed surfaces over 0.1 eV lower in 11 of 46 repeated cases (by up to 1.33 eV). Those repeats were made without any deeper search. On halides, slabs with 1.5 to 2.1 times the atoms changed 12 cases' energies by 0.076 eV on average (2.1% of their mean size), and by at most 0.22. VASP, on the same structures and where it found the same total moments, changed 26 cases' energies by 0.035 eV on average (1.3% of their mean size), and by at most 0.18. A finer k-mesh changed 24 cases' energies by 0.007 eV on average (0.2% of their mean size), and by at most 0.08.", "With two or more ligands on the atom, one search alone can miss a far lower form. ", "Molecules and crystals passed our check of the changes between like cases, against measured or tabulated enthalpies, which include the vibrations that these energies lack. r²SCAN+rVV10's mean errors, with their shares of the enthalpies' mean size, were 0.17 eV (5%) for 19 sublimations of halides, 0.10 eV (9%) for 13 gaseous dimers and adducts, 0.31 eV (33%) for 9 gas reactions that each exchange two to four F for Cl (half of it from InF₃ alone) and 0.33 eV (35%) for 4 reactions that form gaseous acetylacetonates. In the first two groups its values mostly lie above the enthalpies. On r²SCAN+rVV10's structures the four shares were 4, 8, 50 and 52% in HSE06-D3(BJ); 11, 10, 39 and 46% in rev-vdW-DF2; 43, 42, 41 and 53% in RPBE; 4, 5, 35 and 24% in ωB97M-V.", "Energies are electronic ones, extrapolated to no smearing, with no zero-point, thermal or entropy terms and no spin–orbit coupling. They hold for this slab and coverage, and the slab's size wasn't varied for this case.", "These are differences between minima. No barrier was calculated, nor any decomposition of the ligands, and each gas is the one written molecule, though some would condense or form larger ones."], "values": [{"quantity": "energy to take up the last ligand from its acid", "definition": "[the starting surface] + HCl → [the surface with 1 Cl on its Hf atom and 1 F fewer] + HF", "eV": {"r²SCAN+rVV10": 0.24, "HSE06-D3(BJ)": 0.15, "rev-vdW-DF2": 0.25, "RPBE": 0.35, "ωB97M-V": 0.22}, "agreement": "The 4 methods with dispersion agree on the sign, and span 0.10 eV, or 42% of r²SCAN+rVV10's value. RPBE, without dispersion, has the same sign as r²SCAN+rVV10."}, {"quantity": "energy for the atom to leave with its ligands", "definition": "[the surface with 1 Cl on its Hf atom and 1 F fewer] → [the surface without its Hf atom and 4 F] + HfF₃Cl", "eV": {"r²SCAN+rVV10": 3.59, "HSE06-D3(BJ)": 3.2, "rev-vdW-DF2": 2.65, "RPBE": 0.66, "ωB97M-V": 3.64}, "agreement": "The 4 methods with dispersion agree on the sign, and span 0.99 eV, or 28% of r²SCAN+rVV10's value. RPBE, without dispersion, has the same sign as r²SCAN+rVV10."}, {"quantity": "energy for the atom to leave as its plain halide", "definition": "[the starting surface] → [the surface without its Hf atom and 4 F] + HfF₄", "eV": {"r²SCAN+rVV10": 3.65, "HSE06-D3(BJ)": 3.23, "rev-vdW-DF2": 2.69, "RPBE": 0.81, "ωB97M-V": 3.69}, "agreement": "The 4 methods with dispersion agree on the sign, and span 1.00 eV, or 27% of r²SCAN+rVV10's value. RPBE, without dispersion, has the same sign as r²SCAN+rVV10."}, {"quantity": "energy of the whole removal from this site", "definition": "[the starting surface] + HCl → [the surface without its Hf atom and 4 F] + HfF₃Cl + HF", "eV": {"r²SCAN+rVV10": 3.83, "HSE06-D3(BJ)": 3.35, "rev-vdW-DF2": 2.9, "RPBE": 1.01, "ωB97M-V": 3.86}, "agreement": "The 4 methods with dispersion agree on the sign, and span 0.96 eV, or 25% of r²SCAN+rVV10's value. RPBE, without dispersion, has the same sign as r²SCAN+rVV10."}, {"quantity": "energy of the whole removal from the bulk crystal", "definition": "[one Hf atom's share of the bulk crystal] + HCl → HfF₃Cl + HF", "eV": {"r²SCAN+rVV10": 2.91, "HSE06-D3(BJ)": 2.5, "rev-vdW-DF2": 2.18, "RPBE": 0.69, "ωB97M-V": 2.95}, "agreement": "The 4 methods with dispersion agree on the sign, and span 0.77 eV, or 26% of r²SCAN+rVV10's value. RPBE, without dispersion, has the same sign as r²SCAN+rVV10."}, {"quantity": "energy to take up the last ligand from another reagent", "definition": "[the starting surface] + SiCl₄ → [the surface with 1 Cl on its Hf atom and 1 F fewer] + SiFCl₃", "eV": {"r²SCAN+rVV10": -0.3, "HSE06-D3(BJ)": -0.29, "rev-vdW-DF2": -0.23, "RPBE": -0.11, "ωB97M-V": -0.3}, "agreement": "The 4 methods with dispersion agree on the sign, and span 0.07 eV, or 23% of r²SCAN+rVV10's value. RPBE, without dispersion, has the same sign as r²SCAN+rVV10."}, {"quantity": "energy of the whole removal from this site by that reagent", "definition": "[the starting surface] + SiCl₄ → [the surface without its Hf atom and 4 F] + HfF₃Cl + SiFCl₃", "eV": {"r²SCAN+rVV10": 3.28, "HSE06-D3(BJ)": 2.91, "rev-vdW-DF2": 2.42, "RPBE": 0.55, "ωB97M-V": 3.34}, "agreement": "The 4 methods with dispersion agree on the sign, and span 0.92 eV, or 28% of r²SCAN+rVV10's value. RPBE, without dispersion, has the same sign as r²SCAN+rVV10."}], "states": {"about": "All of these are r²SCAN+rVV10's, unless a key names another method. An atom's number is its place in the cell, and a bonded neighbour is any atom within about 1.3 times the sum of the covalent radii. A slab's gap and edges are those of the whole thin slab at its k-points, surface states and underside included, so they aren't the material's own. Where a molecule has no bound empty level, its LUMO is a state of its box. The dipole is the whole cell's, and is positive where its positive end is on top. Numbers differ from state to state. Positions are those of the reacting atom, its ligands and their bonded neighbours, or of the atoms around a vacancy, with the vacuum along +z.", "each": [{"state": "the starting surface", "formula": "Hf₃₂F₁₂₈", "bonded_neighbours_Å": {"Hf30": "F148 1.87, F128 2.01, F134 2.02, F117 2.02, F139 2.04, F109 2.11"}, "bonds_that_tie_it_to_the_surface_Å": {"Hf30": [2.01, 2.02, 2.02, 2.04, 2.11]}, "bader_charges_e": {"Hf30": 2.91}, "gap_eV": {"r²SCAN+rVV10": 6.05, "HSE06-D3(BJ)": 7.61}, "band_edges_from_the_vacuum_eV": {"r²SCAN+rVV10": {"highest_filled": -10.83, "lowest_empty": -4.78}, "HSE06-D3(BJ)": {"highest_filled": -11.99, "lowest_empty": -4.38}}, "dipole_e_Å": 0.0, "positions_Å": "Hf30 4.20 6.51 17.83; F109 5.38 6.00 16.17; F117 4.10 4.52 18.15; F128 5.95 7.34 18.35; F134 3.69 8.34 17.14; F139 2.76 6.08 16.46; F148 3.32 6.80 19.46"}, {"state": "the surface with 1 Cl on its Hf atom and 1 F fewer", "formula": "Hf₃₂ClF₁₂₇", "other_starts_relaxed_by_dft_lie_higher_by_eV": [0.26, 0.26, 0.32], "bonded_neighbours_Å": {"Hf30": "F128 2.00, F134 2.02, F117 2.02, F139 2.03, F109 2.11, Cl160 2.30"}, "bonds_that_tie_it_to_the_surface_Å": {"Hf30": [2.0, 2.02, 2.02, 2.03, 2.11]}, "ligands'_bonds_to_metal_atoms_Å": ["Cl: Cl160–Hf30 2.30"], "rise_from_its_starting_place_Å": 0.0, "bader_charges_e": {"Hf30": 2.82, "Cl160": -0.57}, "gap_eV": {"r²SCAN+rVV10": 4.67, "HSE06-D3(BJ)": 5.77}, "band_edges_from_the_vacuum_eV": {"r²SCAN+rVV10": {"highest_filled": -9.39, "lowest_empty": -4.72}, "HSE06-D3(BJ)": {"highest_filled": -10.08, "lowest_empty": -4.31}}, "dipole_e_Å": 0.05, "positions_Å": "Hf30 4.18 6.52 17.84; F109 5.37 6.01 16.17; F117 4.10 4.52 18.12; F128 5.93 7.33 18.36; F134 3.71 8.34 17.10; F139 2.77 6.09 16.43; Cl160 2.96 6.88 19.76"}, {"state": "HCl", "formula": "HCl", "bonded_neighbours_Å": {"H1": "Cl2 1.28"}, "bader_charges_e": {"H1": 0.29, "Cl2": -0.29}}, {"state": "HF", "formula": "HF", "bonded_neighbours_Å": {"H1": "F2 0.92"}, "bader_charges_e": {"H1": 0.72, "F2": -0.72}}, {"state": "the surface without its Hf atom and 4 F", "formula": "Hf₃₁F₁₂₄", "other_starts_relaxed_by_dft_lie_higher_by_eV": [0.05, 0.13, 0.31], "bonded_neighbours_Å": {"F136": "Hf30 1.91", "F115": "Hf24 1.88", "Hf21": "F126 1.88, F138 1.89, F108 2.01, F109 2.11, F125 2.13, F112 2.14", "Hf24": "F115 1.88, F140 1.89, F141 2.03, F116 2.07, F121 2.11, F130 2.13", "Hf29": "F143 1.86, F129 2.03, F123 2.05, F128 2.06, F127 2.06, F137 2.08", "Hf22": "F52 2.02, F50 2.03, F112 2.04, F53 2.04, F45 2.08, F118 2.08, F111 2.09", "F126": "Hf21 1.88", "Hf25": "F139 1.88, F131 1.91, F122 2.13, F141 2.14, F117 2.15, F114 2.16, F108 2.20"}, "gap_eV": {"r²SCAN+rVV10": 5.8, "HSE06-D3(BJ)": 7.39}, "dipole_e_Å": -0.1, "positions_Å": "Hf21 -1.84 -3.47 17.81; Hf22 -2.16 -6.42 15.01; Hf24 2.93 2.53 17.92; Hf25 -0.41 0.39 17.89; Hf29 2.57 10.26 16.90; F115 2.97 4.06 19.01; F126 -1.27 -4.56 19.22; F136 2.88 6.15 16.21"}, {"state": "HfF₃Cl", "formula": "HfClF₃", "bonded_neighbours_Å": {"Hf1": "F3 1.88, F4 1.88, F2 1.88, Cl5 2.32"}, "bader_charges_e": {"Hf1": 2.69, "F2": -0.69, "F3": -0.69, "F4": -0.69, "Cl5": -0.63}, "homo_lumo_gap_eV": {"r²SCAN+rVV10": 7.18, "HSE06-D3(BJ)": 8.22}, "positions_Å": "Hf1 7.40 7.93 7.47; F2 7.18 8.09 9.33; F3 6.35 6.49 6.87; F4 6.77 9.51 6.66; Cl5 9.63 7.58 6.95"}, {"state": "HfF₄", "formula": "HfF₄", "bonded_neighbours_Å": {"Hf1": "F5 1.89, F2 1.89, F4 1.89, F3 1.89"}, "bader_charges_e": {"Hf1": 2.78, "F5": -0.69}}, {"state": "SiCl₄", "formula": "SiCl₄", "bonded_neighbours_Å": {"Si1": "Cl3 2.02, Cl2 2.02, Cl5 2.02, Cl4 2.02"}, "bader_charges_e": {"Si1": 3.03, "Cl5": -0.76}}, {"state": "SiFCl₃", "formula": "SiCl₃F", "bonded_neighbours_Å": {"Si1": "F2 1.57, Cl3 2.01, Cl4 2.01, Cl5 2.01"}, "bader_charges_e": {"Si1": 3.14, "F2": -0.86, "Cl5": -0.76}}]}, "run_times": ["r²SCAN+rVV10 relaxation in our DFT code, with the learned potential PET-MAD choosing the steps, 13 runs (155 to 160 atoms): 59 to 140 s each on 16 vCPUs (AMD EPYC).", "r²SCAN+rVV10 single point in our DFT code, with a search for lower electronic states, 13 runs (155 to 160 atoms): 143 to 193 s each on 16 vCPUs (AMD EPYC).", "search for low forms with the learned potential PET-MAD and D3(BJ), 3 runs (155 to 160 atoms): 2,435 to 5,680 s each on 16 vCPUs (AMD EPYC, Intel Xeon).", "search for low forms with the learned potential PET-MAD and D3(BJ), 3 runs (155 to 160 atoms): 2,916 to 3,122 s each on 32 vCPUs (AMD EPYC).", "rev-vdW-DF2 single point in our DFT code, with a search for lower electronic states, 4 runs (155 to 160 atoms): 68 to 78 s each on 16 vCPUs (AMD EPYC).", "RPBE single point in our DFT code, with a search for lower electronic states, 4 runs (155 to 160 atoms): 55 to 60 s each on 16 vCPUs (AMD EPYC).", "HSE06-D3(BJ) single point in our DFT code, with a search for lower electronic states, 3 runs (155 to 160 atoms): 26 to 29 s each on one H200.", "ωB97M-V single point in our DFT code, with a search for lower electronic states, 3 runs (155 to 160 atoms): 72 to 75 s each on one H200.", "search for a molecule's low forms with the learned potential OrbMol-v2, 6 runs (2 to 5 atoms): 9 to 18 s each on 8 vCPUs (AMD EPYC, Intel Xeon).", "r²SCAN+rVV10 relaxation of a molecule in our DFT code, with the learned potential OrbMol-v2 choosing the steps, 6 runs (2 to 5 atoms): 12 to 26 s each on 16 vCPUs (AMD EPYC).", "r²SCAN+rVV10 single point of a molecule in our DFT code, with a search for lower electronic states, 6 runs (2 to 5 atoms): 31 to 66 s each on 8 vCPUs (AMD EPYC).", "rev-vdW-DF2 single point of a molecule in our DFT code, with a search for lower electronic states, 6 runs (2 to 5 atoms): 18 to 26 s each on 8 vCPUs (AMD EPYC).", "RPBE single point of a molecule in our DFT code, with a search for lower electronic states, 6 runs (2 to 5 atoms): 9 to 14 s each on 8 vCPUs (AMD EPYC).", "HSE06-D3(BJ) single point of a molecule in our DFT code, with a search for lower electronic states, 4 runs (2 to 5 atoms): 17 to 28 s each on 8 vCPUs (AMD EPYC).", "ωB97M-V single point of a molecule in our DFT code, with a search for lower electronic states, 4 runs (2 to 5 atoms): 60 to 99 s each on 8 vCPUs (AMD EPYC).", "HSE06-D3(BJ) single point in our DFT code, with a search for lower electronic states (155 atoms): 26 s on one H100.", "ωB97M-V single point in our DFT code, with a search for lower electronic states (155 atoms): 77 s on one H100.", "HSE06-D3(BJ) single point of a molecule in our DFT code, with a search for lower electronic states, 2 runs (5 atoms): 11 to 14 s each on one H200.", "ωB97M-V single point of a molecule in our DFT code, with a search for lower electronic states, 2 runs (5 atoms): 16 to 17 s each on one H100.", "r²SCAN+rVV10 single point of the bulk crystal in our DFT code, with a search for lower electronic states (30 atoms): 32 s on 16 vCPUs (AMD EPYC).", "rev-vdW-DF2 single point of the bulk crystal in our DFT code, with a search for lower electronic states (30 atoms): 13 s on 16 vCPUs (AMD EPYC).", "RPBE single point of the bulk crystal in our DFT code, with a search for lower electronic states (30 atoms): 12 s on 16 vCPUs (AMD EPYC).", "HSE06-D3(BJ) single point of the bulk crystal in our DFT code, with a search for lower electronic states (30 atoms): 26 s on one H200.", "ωB97M-V single point of the bulk crystal in our DFT code, with a search for lower electronic states (30 atoms): 43 s on one H200."]}